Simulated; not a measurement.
{"formula": "Ca2LaMn3O9", "space_group": "Pnma", "property": "electric field gradients and quadrupole couplings", "method": {"name": "r²SCAN+U (U = 1.7 eV on Mn)", "program": "dft", "known_error": "In our tests on 74 crystals, none a known magnet or with a U, 83 quadrupole couplings lay typically 10% from the measured ones, but small ones can be far off, and in four salts with nearly degenerate d orbitals Fe's Mössbauer splittings were mostly 1.6 to 3 times too large."}, "notes": ["The gradients are those of the magnetic state, whose order, uneven filling of the orbitals or slight distortion can give a site a gradient or an asymmetry that the structure's symmetry forbids.", "The remaining notes are on the crystal's structure and ground state.", "r²SCAN+U can choose the wrong magnetic order, or give one to a crystal that really has none."], "caution": "Some of these results are doubtful; see the notes after them.", "structure": {"cell": {"a": 16.156, "b": 7.574, "c": 5.371}, "sites": [["Ca", "4c", 0.0132, 0.25, 0.4898], ["Ca", "4c", 0.1777, 0.25, -0.0015], ["La", "4c", 0.3393, 0.25, 0.4912], ["Mn", "4a", 0, 0, 0], ["Mn", "8d", 0.1646, 0.0018, 0.494], ["O", "4c", 0.1649, 0.25, 0.5615], ["O", "4c", 0.3303, 0.25, 0.9407], ["O", "4c", 0.4929, 0.25, 0.5752], ["O", "8d", 0.0719, 0.5365, 0.714], ["O", "8d", 0.095, 0.0389, 0.208], ["O", "8d", 0.2416, 0.5273, 0.7667]], "relaxed_in": "r²SCAN+U (U = 1.7 eV on Mn)", "starting_structure": "a calculated one from the Materials Project"}, "values": {"sites": null}, "ground_state": {"method": "r²SCAN+U", "program": "dft", "energy_above_hull_meV_per_atom": 2, "magnetic_order": "ferromagnetic"}, "notes_on_the_results": {"notes": ["The gradients are for atoms at rest. Vzz is the tensor's principal value of largest size, in 10²¹ V/m², and η its asymmetry. C_Q is the size of eQVzz/h, for ⁵⁵Mn, which has spin 5/2 and Q = +330 mb (Stone, IAEA, INDC(NDS)-0833, 2021). A site's number counts its element's sites in the structure's order. None is given as a value, since a gradient at Mn didn't settle.", "The gradient at Mn1 didn't settle, since its Vzz of about −0.65 changes by 0.20 on a coarser mesh of k-points.", "The gradient at Mn2 didn't settle, since its Vzz of about −0.40 changes by 0.19 on a coarser mesh of k-points.", "Vzz at other sites: Ca1 −1.67, Ca2 −2.19, La −9.45, O1 +10.0, O2 +9.71, O3 +9.91, O4 +10.3, O5 +9.81, O6 +9.84.", "At another element's site that isn't called unsure, a coarser mesh of k-points may change the gradient by up to a quarter, or by 0.04 × 10²¹ V/m² where it is small.", "The remaining notes are on the crystal's structure and ground state.", "The gap depends on the magnetic order: on the k-points of the final runs in r²SCAN+U, an order with opposed spins at +7.1 meV per Mn has a gap of about 0.4 eV, where the given order has none.", "The electrons with a U may settle in several states, and this is the lowest that a search found in this cell.", "The ground state's Fermi level lies about 0.8 eV above a gap of about 0.6 eV, with 4 electrons between them for every 60 atoms.", "The crystal comes out as a metal with its U, which suits insulators: a U favours moments, and an order of charges or orbitals that would open a gap can be missed."]}, "run_times": {"this_property": ["r²SCAN+U single point with electric field gradients, 2 runs (60 atoms, spin-polarised): 71 s (80 k-points) and 2.7 min (180 k-points) on 16 vCPUs (AMD EPYC)."]}}